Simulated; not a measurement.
{"formula": "ZrSnS3", "space_group": "Pnma", "property": "relaxed structure and ground state", "method": {"name": "optB86b-vdW", "program": "VASP 6.6.1", "in_general": "The crystal is relaxed with density functional theory in VASP, a plane-wave PAW code, using optB86b-vdW, a nonlocal van der Waals functional, with spin. DFT starts from a learned potential's guess (PET-MAD or PET-OMat) where that lies near the starting structure, and from the starting structure too where the guess goes far. A few collinear magnetic orders are tried wherever a moment survives, and the relaxation keeps the starting symmetry unless such an order lowers it. All this is at 0 K, for perfectly ordered crystals, without zero-point energy, spin–orbit coupling or a Hubbard U. VASP gives the energies, forces and stresses, and our own optimiser moves the atoms and the cell, with the stress corrected for the finite cutoff."}, "structure": {"cell": {"a": 9.229, "b": 3.724, "c": 13.77}, "sites": [["Zr", "4c", 0.1631, 0.25, 0.048], ["Sn", "4c", 0.039, 0.25, 0.6705], ["S", "4c", 0.0108, 0.25, 0.8913], ["S", "4c", 0.1687, 0.25, 0.4896], ["S", "4c", 0.2719, 0.25, 0.2173]], "relaxed_in": "optB86b-vdW", "starting_structure": "a measured one from the Crystallography Open Database", "before_relaxation": {"space_group": "Pnma", "cell": {"a": 9.188, "b": 3.717, "c": 13.839}, "sites": [["Zr", "4c", 0.1638, 0.25, 0.0495], ["Sn", "4c", 0.0367, 0.25, 0.6715], ["S", "4c", 0.0123, 0.25, 0.8924], ["S", "4c", 0.1682, 0.25, 0.4918], ["S", "4c", 0.2742, 0.25, 0.2166]]}}, "values": {"volume_Å3_per_atom": 23.66, "density_g_per_cm3": 4.3, "formation_energy_eV_per_atom": -1.21, "band_gap_eV": 0.89, "least_direct_gap_eV": 0.89, "magnetic_order": "none"}, "measured": ["Measured at 295 K: a = 9.188 Å, b = 3.717 Å and c = 13.839 Å (Meetsma et al., Acta Crystallographica C, 1993; COD 2001131). The relaxed volume is 0.1% larger. In the measured cell, the relaxed fractional coordinates put every atom within 0.04 Å of its measured place."], "notes_on_the_results": {"notes": ["Relaxed ZrSnS₃: space group Pnma, 20 atoms in the primitive cell, 23.66 Å³ per atom, 4.30 g/cm³", "Neighbours: Zr has 6 S at 2.54 to 2.60 Å [ZrS₆ octahedron, angles 86 to 94°]. Sn has 4 S (2 at 2.63, 1 at 2.76 and 1 at 3.05 Å) [SnS₄, all to one side, with angles of 79, 86, 90 and 159°; 2 more S at 3.46 Å]. S1 has 3 Zr (1 at 2.58 and 2 at 2.60 Å) and 1 Sn at 3.05 Å. S2 has 2 Zr at 2.55 Å and 1 Sn at 2.76 Å. S3 has 1 Zr at 2.54 Å and 2 Sn at 2.63 Å. The shortest Zr–Zr distance is 3.72 Å, Sn–Sn 3.72 Å and Zr–Sn 3.72 Å.", "The strongest bonds, judged by their lengths, form chains, and the shortest contact between those is Sn–S at 3.05 Å.", "DFT ends in this structure both from the starting structure and from a learned potential's guess.", "Formation energy: −1.210 eV per atom, from hcp Zr (space group P6_3/mmc), white Sn (space group I4_1/amd; optB86b-vdW puts this form 23 meV per atom lower than grey Sn) and orthorhombic S₈ (space group Fddd).", "Magnetism: no moments survive from a start with parallel spins.", "Band gap (optB86b-vdW): 0.89 eV, direct, at a point near k = (0.17, 0, 0). The conduction bands are as low at Γ, to within 0.01 eV. Here k is in the reciprocal axes of the conventional cell."]}, "run_times": {"this_calculation": ["VASP, optB86b-vdW single point, 4 runs (20 atoms): from 68 s (12 k-points, spin-polarised, light settings) to 2.7 min (48 k-points) on 32 vCPUs, summing to 8.0 min.", "The learned potential PET-OMat, finite-difference Hessian to precondition DFT's relaxation, 4 runs (20 atoms): 9 to 12 s each on 4 vCPUs (AMD EPYC), summing to 41 s.", "VASP, optB86b-vdW relaxation, 4 runs (20 atoms): from 3.0 min (12 k-points, 3 steps) to 7.0 min (12 k-points, 7 steps) on 32 vCPUs (AMD EPYC), summing to 20 min.", "VASP, optB86b-vdW single point with band energies (20 atoms, 48 k-points, bands at 86 k-points): 8.5 min on 32 vCPUs (AMD EPYC).", "Together these used 20 vCPU-hours."]}}